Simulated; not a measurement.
{"formula": "RuAl", "space_group": "Pm-3m", "property": "relaxed structure and ground state", "method": {"name": "vdW-DF2", "program": "VASP 6.6.1", "in_general": "The crystal is relaxed with density functional theory in VASP, a plane-wave PAW code, using vdW-DF2, a nonlocal van der Waals functional, with spin. DFT starts from a learned potential's guess (PET-MAD or PET-OMat) where that lies near the starting structure, and from the starting structure too where the guess goes far. A few collinear magnetic orders are tried wherever a moment survives, and the relaxation keeps the starting symmetry unless such an order lowers it. All this is at 0 K, for perfectly ordered crystals, without zero-point energy, spin–orbit coupling or a Hubbard U. VASP gives the energies, forces and stresses, and our own optimiser moves the atoms and the cell, with the stress corrected for the finite cutoff."}, "values": {"volume_Å3_per_atom": 14.28, "density_g_per_cm3": 7.44, "formation_energy_eV_per_atom": -0.658, "band_gap_eV": 0.0, "magnetic_order": "none"}, "structure": {"cell": {"a": 3.057}, "sites": [["Ru", "1a", 0, 0, 0], ["Al", "1b", 0.5, 0.5, 0.5]], "relaxed_in": "vdW-DF2", "starting_structure": "a measured one from the Crystallography Open Database", "before_relaxation": {"space_group": "Pm-3m", "cell": {"a": 2.992}, "sites": [["Ru", "1a", 0, 0, 0], ["Al", "1b", 0.5, 0.5, 0.5]]}}, "measured": ["Measured at an unlisted temperature: a = 2.992 Å (Acta Metallurgica 41, 863, 1993; COD 1527371). The relaxed volume is 6.7% larger."], "notes_on_the_results": {"notes": ["Relaxed RuAl: space group Pm-3m, 2 atoms in the primitive cell, 14.28 Å³ per atom, 7.44 g/cm³", "Neighbours: Ru has 8 Al at 2.65 Å and 6 Ru at 3.06 Å. Al has 8 Ru at 2.65 Å and 6 Al at 3.06 Å.", "Formation energy: −0.658 eV per atom, from hcp Ru (space group P6_3/mmc) and fcc Al (space group Fm-3m).", "Magnetism: no moments. No lower state came from starting with parallel or opposed spins.", "Band gap (vdW-DF2): none, so it is a metal. The density of states at the Fermi level, averaged over about 0.1 eV, is 0.91 per eV per atom."]}, "run_times": {"this_calculation": ["VASP, vdW-DF2 single point, 8 runs (light settings): from 8 s (2 atoms, 2,048 k-points) to 39 s (4 atoms, 1,024 k-points, spin-polarised) on 16 vCPUs, summing to 2.7 min.", "The learned potential PET-OMat, finite-difference Hessian to precondition DFT's relaxation, 2 runs (2 atoms): 8 to 9 s each on 4 vCPUs (Intel Xeon).", "VASP, vdW-DF2 relaxation, 2 runs (2 atoms, 3 steps): 27 s (1,458 k-points) and 37 s (3,456 k-points) on 16 vCPUs.", "VASP, vdW-DF2 single point with band energies (2 atoms, 1,458 k-points, bands at 140 k-points): 18 s on 16 vCPUs (AMD EPYC).", "Together these used 66 vCPU-minutes."]}}